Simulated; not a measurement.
{"formula": "LiSnN", "space_group": "C2/m", "property": "Mössbauer parameters", "of": {"nucleus": "119Sn"}, "method": {"name": "r²SCAN+rVV10", "program": "dft", "known_error": "In our tests its isomer shifts missed 27 measured ones by 0.12 mm/s on average, and its splittings were typically a quarter off, and too large for tin(II)."}, "notes": ["The parameters are for atoms at rest. Velocities are for the γ ray of 23.87 keV. The splitting has the sign of eQVzz, for the excited level's tabulated quadrupole moment Q of −132 mb (Stone, IAEA, INDC(NDS)-0833, 2021).", "The isomer shift is against CaSnO₃ or SnO₂, from the density at the nucleus by a straight line that is fitted to the measured shifts of 27 sites. How well it ranks similar crystals hasn't been tested.", "Spin–orbit coupling is left out, which can move the gradients at and beside Sn. In our tests it moved some heavy elements' by next to nothing, and Bi's in Bi₂Se₃ by over half."], "caution": "The crystal's structure or ground state is in some doubt; see the notes after the results.", "structure": {"cell": {"a": 10.877, "b": 3.217, "c": 5.551, "beta": 115.27}, "sites": [["Li", "4i", 0.1659, 0, 0.3497], ["Sn", "4i", 0.3854, 0, 0.1875], ["N", "4i", 0.235, 0, 0.757]], "relaxed_in": "r²SCAN+rVV10", "starting_structure": "a calculated one from the Alexandria database"}, "values": {"sites": {"Sn": {"isomer_shift_mm_per_s": 2.06, "quadrupole_splitting_mm_per_s": 1.99, "Vzz_1e21_V_per_m2": -23.4, "asymmetry": 0.38, "Vzz_axis": "at 53° to its shortest bond (to N)"}}}, "ground_state": {"method": "r²SCAN+rVV10", "program": "dft", "energy_above_hull_meV_per_atom": 49, "magnetic_order": "none"}, "notes_on_the_results": {"notes": ["By Löwdin's projections, Sn's valence shell holds 1.38 s and 2.09 p electrons, of which the p orbital along the axis of Vzz holds 0.90 electrons, and the two across it 0.59 each on average. These counts move charge from anions to cations, so they compare only between sites with like neighbours, and to about 0.03 electron. In our tests such counts followed large changes of a gradient, but not always those of about 10%. In a few test crystals an s electron was worth about +3.6 mm/s of shift, and a p electron −0.4.", "The remaining notes are on the crystal's structure and ground state.", "The ground state's bands, in r²SCAN+rVV10, touch or overlap only slightly, and that functional can close a real gap."]}, "run_times": {"this_property": ["r²SCAN+rVV10 single point with electric field gradients, 2 runs (6 atoms): 13 s (2,304 k-points) and 33 s (4,704 k-points) on 16 vCPUs (Intel Xeon).", "r²SCAN+rVV10 single point (6 atoms, 1,125 k-points): 11 s on 16 vCPUs (Intel Xeon).", "Together these used 15 vCPU-minutes."]}}